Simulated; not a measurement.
{"formula": "Ba2Te3", "space_group": "I4_1/amd", "property": "plasma frequency and Fermi velocity", "method": {"name": "r²SCAN+rVV10", "program": "The DFT code and BoltzTraP2 26.3.1", "known_error": "In our tests on 28 metals, its plasma frequencies missed the measured ones by 13% in the median and were mostly too high, most of all in the magnets Fe and FeSn, at 1.7 and 2.6 times the measured."}, "notes": ["BoltzTraP2 interpolated the bands from 7560 irreducible k-points. The sums over the Fermi surface are at 300 K, without spin–orbit coupling. The plasma frequency is Drude's, unscreened. All electrons are taken to have one mean free path λ, which isn't calculated. Correlations that make electrons heavier are left out."], "caution": "The crystal's structure or ground state is in some doubt; see the notes after the results.", "structure": {"origin_choice": 2, "cell": {"a": 6.44, "c": 17.974}, "sites": [["Ba", "8e", 0, 0.25, 0.0721], ["Te", "4a", 0, 0.75, 0.125], ["Te", "8d", 0, 0, 0.5]], "relaxed_in": "r²SCAN+rVV10", "starting_structure": "a calculated one from the Alexandria database"}, "values": {"plasma_frequency_eV": 3.05, "rms_fermi_velocity_1e5_m_per_s": 4.49, "resistivity_times_mean_free_path_1e-16_ohm_m2": 34.3, "lowest_plasma_frequency_eV": 0.67, "highest_plasma_frequency_eV": 3.71, "resistivity_times_mean_free_path_along_best_axis_1e-16_ohm_m2": 24.3, "resistivity_times_mean_free_path_along_worst_axis_1e-16_ohm_m2": 198}, "ground_state": {"method": "r²SCAN+rVV10", "program": "dft", "energy_above_hull_meV_per_atom": 78, "magnetic_order": "none"}, "notes_on_the_results": {"notes": ["The plasma frequency is 3.71 eV in the ab plane and 0.67 along c, with a root mean square of 3.05. On their own k-mesh, these sums have 0.66 states per eV and atom at the Fermi level.", "The resistivity times λ is 24.3 × 10⁻¹⁶ Ω m² in the ab plane and 198 along c, with a harmonic mean of 34.3.", "The remaining notes are on the crystal's structure and ground state.", "Another structure of this formula, one from Alexandria in space group P-1, lies 5 meV per atom below the crystal."]}, "run_times": {"this_property": ["r²SCAN+rVV10 single point with band energies, 17 runs (10 atoms, 147 k-points): from 6 s (bands at 27 k-points) to 2.6 min (bands at 1,890 k-points) on 16 vCPUs, summing to 16 min.", "BoltzTraP2, band interpolation and Boltzmann transport, 6 runs (10 atoms, 6 bands): from 5 s (65 irreducible k-points) to 51 s (2,616 irreducible k-points) on 4 vCPUs, summing to 91 s.", "BoltzTraP2, band interpolation and Boltzmann transport (10 atoms, 6 bands, 7,560 irreducible k-points): 4.4 min on 32 vCPUs (Intel Xeon).", "Together these used 6.8 vCPU-hours."]}}